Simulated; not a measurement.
{"formula": "Cr4TiSe8", "space_group": "P-3m1", "property": "magnetic moments under pressure", "method": {"name": "r²SCAN, from cells of slightly less and more volume with the shape and atoms relaxed, at 0 K", "program": "dft", "known_error": "In our tests of r²SCAN on three strongly magnetic metals, the net moment's fall with pressure was within 12% of the measured one in two of them, but three times too small in YFe₂, and in 29 crystals whose d ln m/d ln V was 1 or more, another meta-GGA found no magnetic order in half, and typically differed by a factor of two in the rest."}, "notes": ["The remaining notes are on the crystal's structure and ground state.", "r²SCAN can give a metal moments that are too large, or that the real one lacks, and can choose the wrong order."], "caution": "The crystal's structure or ground state is in some doubt; see the notes after the results.", "structure": {"cell": {"a": 7.225, "c": 5.981}, "sites": [["Cr", "1a", 0, 0, 0], ["Cr", "3f", 0.5, 0, 0.5], ["Ti", "1b", 0, 0, 0.5], ["Se", "2d", "1/3", "2/3", 0.2754], ["Se", "6i", 0.1675, 0.8325, 0.75]], "relaxed_in": "r²SCAN", "starting_structure": "a calculated one, made by putting other elements into a structure from the Materials Project or the Crystallography Open Database and relaxing it with the learned potential PET-OMat"}, "values": {"log_moment_slope_with_log_volume": 0.66, "hydrostatic_bulk_modulus_GPa": 46.8}, "ground_state": {"method": "r²SCAN", "program": "dft", "energy_above_hull_meV_per_atom": 46, "magnetic_order": "ferromagnetic", "kind_of_order_is_decided_in_this_method": false}, "notes_on_the_results": {"notes": ["With 2% less and more volume (steps of 0.02 in ln V), and the shape and atoms relaxed, in the same magnetic order, the pressure changes by +0.95 and −0.92 GPa, which is a bulk modulus of 46.8 GPa. Each 1% of volume changes a by 0.23% and c by 0.54%.", "The integral of the spin density's size, which is 1.09 μB per atom, changes by −1.39% when squeezed and by +1.23% when stretched, so d ln m/d ln V is 0.66. The net moment changes by −0.101 and +0.043 μB per formula unit.", "The remaining notes are on the crystal's structure and ground state.", "The magnetic order is undecided, since the lowest states are too close to rank with confidence.", "The ground state's bands, in r²SCAN, touch or overlap only slightly, and that functional can close a real gap."]}, "run_times": {"this_property": ["r²SCAN relaxation in a fixed cell, 7 runs (13 atoms, 432 k-points, spin-polarised): from 25 s (1 step) to 55 s (4 steps) on 16 vCPUs (AMD EPYC), summing to 4.4 min."]}}